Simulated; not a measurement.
{"material": "AlSb/ZnTe on Hg₀.₂₅Cd₀.₇₅Se(110)", "family": "junctions between semiconductors of different families", "design": {"substrate": "Hg0.25Cd0.75Se", "face": "110", "first": "AlSb", "second": "ZnTe"}, "junction": "AlSb/ZnTe on Hg₀.₂₅Cd₀.₇₅Se(110)", "substrate": "Hg0.25Cd0.75Se", "face": "110", "method": "VASP. Each layer is strained to the substrate's lattice and relaxed in r²SCAN+rVV10. Its band edges are HSE06's, plus the shift that spin–orbit coupling gives the valence edge in r²SCAN. A superlattice of the two, relaxed in r²SCAN, lines them up. An alloy's conduction edge is the centre of its lowest unfolded valley.", "check_against_measurements": {"summary": "Against 14 measured junctions between families, the barrier for holes missed by 0.38 eV on average and by up to 0.75. Ten have germanium or its tin alloy as one side, six of them from one laboratory, and all ten steps came out too large in size. Only two join a III–V to a II–VI, and both came out about 0.2 eV too small. The other two, with silicon and copper chloride, came out 0.6 eV too small, and silicon-rich layers were left out of these rules after that was seen. Ten were measured on (001), where the offset depends on the interface's make-up, and all were calculated on (110). Barriers for electrons missed by 0.34 on average, their changes were no better than predicting none, and the gaps weren't scored.", "properties": {"barrier for holes": {"bar": "missed, with values 0.38 eV off on average against a bar of 0.34, though its error in a change is 0.17 where predicting no change has 0.49", "least_change_taken_as_resolved": "0.65 eV"}}, "failed": {"barrier for electrons": "an error in a change of 0.34 eV, against a bar of 0.17 and 0.33 for predicting no change"}}, "limits": "The atoms are at rest and the interfaces abrupt. Each layer is taken as coherent and uniform, whether or not it could be grown so. This method's gaps are mostly too small, by up to about 0.3 eV in cubic III–V compounds, 0.5 in cubic II–VI ones and 0.9 in ZnO, so it can close a narrow gap that is really open. Real interfaces between families mix and dope each other, which is left out.", "definition": "A barrier is the step in energy that a carrier meets in passing from the first layer into the second, as the mean of the superlattice's two interfaces. For electrons it is the second layer's conduction edge less the first's, and for holes the first layer's valence edge less the second's.", "barriers_eV": {"HSE06": {"electrons": 0.017, "holes": 0.484}, "HSE06 with spin–orbit coupling": {"electrons": 0.017, "holes": 0.427}}, "alignment_as_calculated": "of type I, with both carriers in the first layer, though its smaller barrier is near enough to zero for the method's error to change the type", "first_layer": {"material": "AlSb", "cell": "four atoms", "unstrained_a_by_Vegards_law_A": 6.165, "mean_strain_in_plane_percent": -0.62, "strain_along_growth_axis_percent": 0.39, "mean_tensile_stress_in_plane_GPa": -0.7, "mean_bond_lengths_A": {"Al–Sb": 2.662}, "band_gap_eV": {"HSE06": 1.671, "HSE06 with spin–orbit coupling": 1.473}, "HSE06_valleys_above_conduction_edge_eV": {"Δ": [0.04, 0.04, 0.0], "X": [0.06, 0.06, 0.01], "L": [0.28, 0.28, 0.19, 0.19], "Γ": [0.59]}, "r2SCAN_splitting_of_top_two_valence_bands_eV": 0.052, "structure_before_relaxing": {"cell_A": [[4.332, 0.0, 0.0], [0.0, 6.127, 0.0], [0.0, 0.0, 4.376]], "symbols": ["Al", "Sb", "Al", "Sb"], "positions_A": [[0.0, 0.0, 1.094], [0.0, 1.532, 3.282], [2.166, 3.064, 3.282], [2.166, 4.595, 1.094]]}, "structure_after_relaxing": {"cell_A": [[4.332, 0.0, 0.0], [0.0, 6.127, 0.0], [0.0, 0.0, 4.376]], "symbols": ["Al", "Sb", "Al", "Sb"], "positions_A": [[0.0, 0.005, 1.094], [0.0, 1.527, 3.282], [2.166, 3.068, 3.282], [2.166, 4.59, 1.094]]}}, "second_layer": {"material": "ZnTe", "cell": "four atoms", "unstrained_a_by_Vegards_law_A": 6.087, "mean_strain_in_plane_percent": 0.66, "strain_along_growth_axis_percent": -0.47, "mean_tensile_stress_in_plane_GPa": 0.7, "mean_bond_lengths_A": {"Zn–Te": 2.643}, "band_gap_eV": {"HSE06": 2.173, "HSE06 with spin–orbit coupling": 1.917}, "HSE06_valleys_above_conduction_edge_eV": {"Γ": [-0.0], "L": [0.4, 0.4, 0.49, 0.49], "Δ": [0.75, 0.75, 0.78], "X": [0.82, 0.82, 0.8]}, "r2SCAN_splitting_of_top_two_valence_bands_eV": 0.049, "structure_before_relaxing": {"cell_A": [[4.332, 0.0, 0.0], [0.0, 6.127, 0.0], [0.0, 0.0, 4.287]], "symbols": ["Zn", "Te", "Zn", "Te"], "positions_A": [[0.0, 0.0, 1.072], [0.0, 1.532, 3.215], [2.166, 3.064, 3.215], [2.166, 4.595, 1.072]]}, "structure_after_relaxing": {"cell_A": [[4.332, 0.0, 0.0], [0.0, 6.127, 0.0], [0.0, 0.0, 4.284]], "symbols": ["Zn", "Te", "Zn", "Te"], "positions_A": [[0.0, -0.005, 1.071], [-0.0, 1.537, 3.213], [2.166, 3.058, 3.213], [2.166, 4.601, 1.071]]}}, "superlattice_before_relaxing": {"cell_A": [[4.332, 0.0, 0.0], [0.0, 6.127, 0.0], [0.0, 0.0, 34.641]], "symbols": ["Al", "Sb", "Al", "Sb", "Al", "Sb", "Al", "Sb", "Al", "Sb", "Al", "Sb", "Al", "Sb", "Al", "Sb", "Zn", "Te", "Zn", "Te", "Zn", "Te", "Zn", "Te", "Zn", "Te", "Zn", "Te", "Zn", "Te", "Zn", "Te"], "positions_A": [[0.0, 0.005, 1.094], [0.0, 1.527, 3.282], [2.166, 3.068, 3.282], [2.166, 4.59, 1.094], [0.0, 0.005, 5.47], [0.0, 1.527, 7.659], [2.166, 3.068, 7.659], [2.166, 4.59, 5.47], [0.0, 0.005, 9.847], [0.0, 1.527, 12.035], [2.166, 3.068, 12.035], [2.166, 4.59, 9.847], [0.0, 0.005, 14.223], [0.0, 1.527, 16.411], [2.166, 3.068, 16.411], [2.166, 4.59, 14.223], [0.0, 6.122, 18.576], [0.0, 1.537, 20.718], [2.166, 3.058, 20.718], [2.166, 4.601, 18.576], [0.0, 6.122, 22.86], [0.0, 1.537, 25.002], [2.166, 3.058, 25.002], [2.166, 4.601, 22.86], [0.0, 6.122, 27.144], [0.0, 1.537, 29.286], [2.166, 3.058, 29.286], [2.166, 4.601, 27.144], [0.0, 6.122, 31.428], [0.0, 1.537, 33.57], [2.166, 3.058, 33.57], [2.166, 4.601, 31.428]]}, "superlattice_after_relaxing": {"cell_A": [[4.332, 0.0, 0.0], [0.0, 6.127, 0.0], [0.0, 0.0, 34.641]], "symbols": ["Al", "Sb", "Al", "Sb", "Al", "Sb", "Al", "Sb", "Al", "Sb", "Al", "Sb", "Al", "Sb", "Al", "Sb", "Zn", "Te", "Zn", "Te", "Zn", "Te", "Zn", "Te", "Zn", "Te", "Zn", "Te", "Zn", "Te", "Zn", "Te"], "positions_A": [[0.0, 0.012, 1.146], [0.0, 1.599, 3.282], [2.166, 3.143, 3.292], [2.166, 4.62, 1.086], [0.0, 0.068, 5.467], [0.0, 1.59, 7.654], [2.166, 3.13, 7.665], [2.166, 4.654, 5.482], [0.0, 0.066, 9.838], [0.0, 1.591, 12.021], [2.166, 3.131, 12.036], [2.166, 4.654, 9.85], [0.0, 0.079, 14.212], [0.0, 1.557, 16.417], [2.166, 3.076, 16.357], [2.166, 4.662, 14.221], [-0.0, 6.134, 18.499], [-0.0, 1.462, 20.714], [2.166, 2.978, 20.705], [2.166, 4.567, 18.577], [-0.0, 6.057, 22.86], [-0.0, 1.471, 25.007], [2.166, 2.996, 24.997], [2.166, 4.533, 22.846], [-0.0, 6.059, 27.156], [0.0, 1.472, 29.302], [2.166, 2.995, 29.291], [2.166, 4.536, 27.144], [0.0, 6.042, 31.436], [0.0, 1.503, 33.567], [2.166, 3.069, 33.645], [2.166, 4.527, 31.433]]}, "run_times": ["r²SCAN+rVV10 relaxation of a strained layer in VASP, 2 runs (4 atoms): 121 to 180 s each on 16 vCPUs (AMD EPYC).", "r²SCAN and HSE06 levels of a strained layer in VASP, 2 runs (4 atoms): 52 to 130 s each on 16 vCPUs (AMD EPYC, Intel Xeon).", "r²SCAN levels of a strained layer, without and with spin–orbit coupling, in VASP, 2 runs (4 atoms): 39 to 70 s each on 16 vCPUs (AMD EPYC).", "r²SCAN relaxation of the superlattice in VASP (32 atoms): 939 s on 16 vCPUs (AMD EPYC)."]}